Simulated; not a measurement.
{"material": "amorphous SiO₂/largely crystalline HfO₂ with an oxide layer of 75% Lu and 25% Ga", "family": "dipole layers between amorphous silica and largely crystalline hafnia", "design": {"dopant": "Ga", "codopant": "Lu", "share": 75}, "added_cations_1e14_per_cm2": {"Ga": 1.81, "Lu": 5.44}, "method": "Learned potentials made this structure. NEP89 quenched the two films, and PET-MAD relaxed them, and then, with every mass set to 25 u, melted the middle of the stack at 5000 K, held it at 3200 K for 4.5 ps, cooled it to 1400 K in 9 ps and then to 100 K, and relaxed it. r²SCAN at 500 eV (PAW, Γ point, dipole correction) then relaxed it for up to 12 steps, towards 0.12 eV/Å. Atoms tagged 0 stayed where the potentials put them, and those tagged 2 moved as one body. The undoped stacks' and crystalline oxides' values were calculated beforehand in the DFT code, with the same PAW files. A threshold shift is the vacuum step of a blank, which is the same stack with a layer of HfO₂, less this stack's.", "check_against_measurements": "This method missed its check: for six elements, differences between mean shifts were 0.32 V off, where 0.25 was allowed and predicting no change gives 0.44. That supports a large change's direction, and not its size. The other quantities are unchecked. No measured shift was compared for Ga. No measured shift was compared for Lu.", "limits": "There is no silicon channel, gate metal or fixed charge, and the layer was put at the interface by hand. The potentials have no explicit long-range electrostatics. PET-MAD's energies favour large dipoles more than r²SCAN's do, so it probably exaggerates differences between layers. The slab's free faces can set its gap. The melt's height is fixed by an assumed volume for each oxide, which the added thickness mostly repeats.", "note": "This is one small glass. Its step scatters from glass to glass by 0.6 to 1.2 V, depending on the layer, so only the mean of many is a prediction. A state's shares are as the DFT code divides it among the atoms, and another division would give other shares.", "zero_of_the_shifts": "The blank only adds HfO₂ to HfO₂, which should shift nothing, yet its vacuum step lies 0.26 ± 0.05 V from that of the stack with no layer, for an unknown cause. So the zero of these shifts is unsure by about that much, and those from the blank were mostly more negative than the measured ones. This layer's mean shift is negative from the blank and positive from the stack with no layer, so the calculation doesn't show which way it moves a threshold.", "threshold_shift_of_all_cells_V": {"mean": -0.138, "standard_error": 0.07, "cells": 128, "mean_from_the_stack_with_no_layer": 0.127}, "r2SCAN": {"vacuum_step_hafnia_less_silica_eV": -1.707, "slab_gap_eV": 3.906, "highest_filled_state_shares": {"O": 0.95, "Si": 0.0, "Hf": 0.03, "Ga": 0.0, "Lu": 0.01}, "lowest_empty_state_shares": {"O": 0.4, "Si": 0.0, "Hf": 0.6, "Ga": 0.0, "Lu": 0.0}, "threshold_shift_V": -0.217, "largest_force_left_eV_per_angstrom": 0.088, "dopants": {"Ga": {"effective_coordination_number": 3.92, "oxygen_bond_angstrom": 1.84, "share_of_its_oxygens_on_Si": 0.29, "share_of_its_oxygens_on_Hf": 0.43}, "Lu": {"effective_coordination_number": 5.38, "oxygen_bond_angstrom": 2.228, "share_of_its_oxygens_on_Si": 0.4, "share_of_its_oxygens_on_Hf": 0.6}}, "Si_O_Si_bridges": 43, "oxygens_on_one_Si": 10, "O_O_bonds": 0}, "structure_from_the_learned_potentials": {"cell_angstrom": [10.5, 10.5, 29.0], "elements": "O O O O O Si O Si O O O O Si O Si O Si O Si O O O O Si O Si Si Si O Si O O O Si O Si Si O Si Si O O Si O O Si O Si O O O O O O O Si Si O O O O Si O O O O O O Si O O Si O O O O Hf O Hf Hf Hf Hf O O O O O O O Hf O O O O O O Hf O Hf Hf O O O O O O Hf O O O O Hf O Hf O O O Hf O Hf O O O O Hf O O O O O Hf Hf Hf O O Hf Hf O O Hf O Hf Hf Hf O Ga O O Lu O O Lu Lu Lu Lu Ga O O O Lu O O O O", "tags": "11101000101010011001111111101001000111111101001000110011101000000100001011211122222121222121112122121111212211212121222222112212221211111211211211111111111111111111", "positions_angstrom": [[4.056, 1.954, 10.196], [2.582, 7.805, 10.028], [5.409, 3.439, 11.947], [7.817, 4.798, 8.038], [0.142, 3.912, 12.054], [1.522, 1.25, 6.288], [5.402, 3.393, 7.781], [4.64, 0.647, 6.419], [7.565, 0.414, 11.063], [2.52, 8.545, 5.468], [4.128, 4.5, 9.863], [1.077, 5.396, 6.768], [4.327, 0.538, 9.473], [9.558, 6.74, 8.0], [8.636, 4.002, 6.882], [9.501, 1.008, 9.386], [2.134, 6.924, 11.344], [3.071, 0.876, 6.174], [10.462, 2.067, 8.641], [5.908, 10.452, 13.086], [1.52, 5.556, 10.597], [7.612, 6.786, 9.782], [4.449, 8.748, 14.517], [0.396, 4.418, 10.501], [9.971, 1.037, 12.0], [9.841, 8.23, 12.153], [5.74, 9.765, 14.575], [1.106, 8.886, 6.185], [6.415, 5.838, 11.924], [4.436, 5.568, 5.786], [0.708, 10.421, 5.725], [0.724, 3.071, 9.695], [4.964, 9.688, 5.785], [10.241, 6.297, 6.58], [1.336, 2.779, 5.682], [6.345, 10.006, 11.599], [6.102, 4.568, 12.884], [9.521, 9.212, 10.904], [4.103, 3.337, 11.007], [9.167, 0.329, 10.84], [3.148, 6.678, 12.545], [9.477, 5.01, 10.052], [2.011, 4.146, 6.314], [9.564, 8.934, 13.604], [1.316, 8.785, 7.812], [4.153, 4.334, 8.266], [2.802, 3.482, 11.963], [5.995, 3.208, 6.257], [0.04, 7.7, 5.802], [4.352, 5.691, 7.407], [0.819, 7.654, 12.028], [0.422, 6.001, 18.096], [7.597, 3.036, 6.151], [9.241, 5.176, 5.913], [2.923, 10.272, 9.275], [1.534, 3.622, 12.924], [7.347, 6.996, 11.359], [9.753, 3.099, 7.623], [8.819, 6.905, 12.149], [5.626, 4.54, 5.392], [3.855, 8.33, 7.706], [4.02, 8.399, 6.077], [4.667, 7.1, 5.341], [5.421, 1.825, 5.653], [1.115, 1.322, 7.833], [5.189, 10.141, 10.492], [2.792, 3.655, 7.668], [5.012, 0.698, 8.003], [2.661, 8.774, 8.729], [3.067, 4.83, 5.272], [7.081, 9.045, 15.04], [8.626, 5.834, 8.968], [2.242, 0.4, 20.089], [5.726, 10.495, 19.85], [2.269, 2.056, 23.726], [9.48, 0.856, 15.801], [1.384, 3.595, 15.833], [2.208, 5.616, 19.995], [7.518, 8.454, 23.299], [2.267, 5.868, 22.204], [0.518, 8.455, 23.302], [0.518, 3.204, 23.301], [7.518, 6.981, 21.911], [9.318, 0.393, 20.158], [0.517, 9.706, 21.717], [9.452, 8.434, 19.515], [0.519, 1.732, 21.912], [5.769, 7.309, 23.725], [0.519, 4.455, 21.719], [8.948, 2.319, 17.163], [9.266, 9.748, 23.673], [9.544, 8.331, 16.646], [1.952, 8.392, 19.196], [2.78, 7.844, 16.418], [9.267, 2.056, 23.725], [9.089, 3.203, 19.057], [4.019, 8.454, 23.303], [7.517, 1.731, 21.911], [3.812, 9.552, 19.593], [5.767, 5.867, 22.203], [8.486, 6.292, 15.073], [5.949, 3.04, 19.565], [5.881, 5.649, 20.071], [1.221, 9.878, 15.106], [2.268, 7.307, 23.728], [9.771, 3.661, 15.581], [5.767, 0.618, 22.201], [9.268, 7.307, 23.727], [5.559, 6.489, 16.259], [3.987, 2.685, 18.09], [4.016, 4.454, 21.72], [7.687, 9.863, 19.488], [7.517, 9.705, 21.716], [2.483, 6.641, 17.97], [4.016, 9.704, 21.718], [7.232, 8.122, 18.487], [2.265, 9.749, 23.676], [2.267, 0.619, 22.202], [0.518, 6.982, 21.912], [9.268, 0.619, 22.2], [5.768, 2.058, 23.726], [5.767, 4.499, 23.678], [4.126, 5.407, 18.211], [2.296, 1.834, 16.24], [7.518, 3.203, 23.302], [4.018, 1.732, 21.913], [7.596, 5.516, 17.926], [4.018, 6.98, 21.915], [7.516, 4.454, 21.718], [2.265, 4.498, 23.678], [7.485, 4.258, 19.647], [9.268, 5.868, 22.203], [5.781, 6.698, 18.206], [1.347, 2.353, 13.887], [9.241, 5.652, 20.048], [0.511, 9.672, 19.689], [4.067, 4.033, 19.605], [9.267, 4.497, 23.675], [2.162, 3.112, 19.796], [0.534, 4.411, 19.499], [5.768, 9.749, 23.675], [2.228, 1.717, 18.258], [9.116, 6.942, 18.277], [4.018, 3.203, 23.303], [7.508, 4.117, 13.59], [8.579, 8.114, 15.019], [7.752, 0.72, 18.012], [5.195, 4.988, 14.159], [9.478, 4.904, 13.832], [2.399, 5.213, 16.348], [4.337, 7.899, 18.745], [3.73, 6.624, 14.728], [5.689, 1.458, 17.622], [3.189, 9.903, 15.895], [6.855, 4.931, 15.688], [10.483, 9.91, 16.463], [7.129, 3.0, 16.742], [1.346, 4.826, 14.002], [6.742, 8.435, 11.672], [0.024, 0.677, 13.941], [5.266, 0.373, 15.698], [3.674, 0.104, 17.915], [0.679, 3.146, 17.75], [0.638, 0.223, 17.967]]}, "structure_after_r2SCAN": {"cell_angstrom": [10.5, 10.5, 29.0], "elements": "O O O O O Si O Si O O O O Si O Si O Si O Si O O O O Si O Si Si Si O Si O O O Si O Si Si O Si Si O O Si O O Si O Si O O O O O O O Si Si O O O O Si O O O O O O Si O O Si O O O O Hf O Hf Hf Hf Hf O O O O O O O Hf O O O O O O Hf O Hf Hf O O O O O O Hf O O O O Hf O Hf O O O Hf O Hf O O O O Hf O O O O O Hf Hf Hf O O Hf Hf O O Hf O Hf Hf Hf O Ga O O Lu O O Lu Lu Lu Lu Ga O O O Lu O O O O", "tags": "11101000101010011001111111101001000111111101001000110011101000000100001011211122222121222121112122121111212211212121222222112212221211111211211211111111111111111111", "positions_angstrom": [[4.072, 1.954, 10.19], [2.587, 7.802, 10.015], [5.476, 3.433, 11.908], [7.817, 4.798, 8.038], [0.174, 3.91, 12.021], [1.522, 1.25, 6.288], [5.402, 3.393, 7.781], [4.64, 0.647, 6.419], [7.613, 0.39, 10.991], [2.52, 8.545, 5.468], [4.154, 4.509, 9.859], [1.077, 5.396, 6.768], [4.335, 0.535, 9.471], [9.558, 6.74, 8.0], [8.636, 4.002, 6.882], [9.497, 0.982, 9.318], [2.165, 6.906, 11.318], [3.071, 0.876, 6.174], [10.462, 2.067, 8.641], [6.005, 10.543, 13.039], [1.553, 5.542, 10.564], [7.614, 6.801, 9.765], [4.548, 8.834, 14.442], [0.411, 4.421, 10.473], [10.04, 1.036, 11.888], [9.881, 8.224, 12.094], [5.84, 9.843, 14.519], [1.106, 8.886, 6.185], [6.417, 5.86, 11.891], [4.436, 5.568, 5.786], [0.708, 10.421, 5.725], [0.73, 3.066, 9.683], [4.964, 9.688, 5.785], [10.241, 6.297, 6.58], [1.336, 2.779, 5.682], [6.387, 10.024, 11.563], [6.15, 4.575, 12.844], [9.58, 9.186, 10.828], [4.153, 3.339, 10.99], [9.208, 0.298, 10.767], [3.208, 6.68, 12.492], [9.49, 5.019, 10.047], [2.011, 4.146, 6.314], [9.624, 8.979, 13.521], [1.316, 8.785, 7.812], [4.153, 4.334, 8.266], [2.857, 3.492, 11.946], [5.995, 3.208, 6.257], [0.04, 7.7, 5.802], [4.352, 5.691, 7.407], [0.841, 7.602, 12.016], [0.536, 6.082, 17.999], [7.597, 3.036, 6.151], [9.241, 5.176, 5.913], [2.93, 10.268, 9.284], [1.576, 3.642, 12.876], [7.36, 7.015, 11.342], [9.753, 3.099, 7.623], [8.837, 6.92, 12.118], [5.626, 4.54, 5.392], [3.855, 8.33, 7.706], [4.02, 8.399, 6.077], [4.667, 7.1, 5.341], [5.421, 1.825, 5.653], [1.115, 1.322, 7.833], [5.21, 10.143, 10.48], [2.792, 3.655, 7.668], [5.012, 0.698, 8.003], [2.661, 8.774, 8.729], [3.067, 4.83, 5.272], [7.178, 9.12, 14.99], [8.626, 5.834, 8.968], [2.357, 0.491, 19.987], [5.845, 10.581, 19.732], [2.392, 2.146, 23.62], [9.576, 0.923, 15.725], [1.494, 3.653, 15.761], [2.328, 5.711, 19.896], [7.642, 8.544, 23.192], [2.391, 5.958, 22.097], [0.642, 8.545, 23.195], [0.642, 3.294, 23.195], [7.642, 7.071, 21.804], [9.445, 0.478, 20.052], [0.641, 9.796, 21.61], [9.574, 8.517, 19.399], [0.643, 1.822, 21.805], [5.893, 7.399, 23.619], [0.642, 4.546, 21.612], [9.048, 2.394, 17.072], [9.39, 9.838, 23.566], [9.654, 8.399, 16.558], [2.071, 8.476, 19.106], [2.865, 7.938, 16.332], [9.391, 2.146, 23.618], [9.204, 3.299, 18.955], [4.143, 8.544, 23.196], [7.641, 1.821, 21.804], [3.924, 9.633, 19.488], [5.891, 5.958, 22.097], [8.575, 6.355, 15.016], [6.07, 3.132, 19.481], [6.001, 5.748, 19.966], [1.311, 9.95, 15.005], [2.392, 7.397, 23.621], [9.845, 3.73, 15.534], [5.891, 0.708, 22.094], [9.392, 7.397, 23.62], [5.646, 6.578, 16.155], [4.102, 2.76, 18.028], [4.14, 4.544, 21.614], [7.812, 9.94, 19.386], [7.641, 9.795, 21.609], [2.592, 6.726, 17.872], [4.14, 9.794, 21.611], [7.346, 8.198, 18.395], [2.389, 9.839, 23.569], [2.391, 0.709, 22.095], [0.642, 7.072, 21.806], [9.392, 0.709, 22.094], [5.892, 2.148, 23.619], [5.891, 4.59, 23.571], [4.237, 5.491, 18.116], [2.433, 1.916, 16.154], [7.642, 3.293, 23.195], [4.142, 1.822, 21.806], [7.694, 5.598, 17.814], [4.141, 7.07, 21.808], [7.64, 4.545, 21.612], [2.389, 4.588, 23.572], [7.596, 4.352, 19.542], [9.392, 5.958, 22.096], [5.889, 6.791, 18.1], [1.381, 2.384, 13.847], [9.351, 5.744, 19.942], [0.627, 9.752, 19.586], [4.182, 4.127, 19.512], [9.391, 4.587, 23.568], [2.273, 3.209, 19.716], [0.649, 4.501, 19.401], [5.892, 9.839, 23.568], [2.349, 1.81, 18.183], [9.22, 7.02, 18.171], [4.142, 3.293, 23.196], [7.577, 4.166, 13.533], [8.662, 8.172, 14.954], [7.873, 0.788, 17.919], [5.246, 4.986, 14.12], [9.558, 4.953, 13.779], [2.522, 5.28, 16.242], [4.453, 7.99, 18.634], [3.831, 6.69, 14.673], [5.8, 1.518, 17.566], [3.277, 10.005, 15.806], [6.939, 4.987, 15.624], [10.588, 9.981, 16.373], [7.225, 3.069, 16.682], [1.392, 4.86, 13.934], [6.762, 8.45, 11.681], [0.066, 0.702, 13.841], [5.373, 0.456, 15.628], [3.787, 0.187, 17.821], [0.804, 3.226, 17.668], [0.768, 0.297, 17.858]]}, "run_times": ["melt and quench of 2 cells with the learned potential PET-MAD, 64 runs (164 atoms): 2,304 to 6,166 s each on 4 vCPUs (AMD EPYC, Intel Xeon).", "r²SCAN relaxation, 128 runs (164 atoms): 111 to 1,505 s each on 16 vCPUs (AMD EPYC, Intel Xeon).", "HSE06 single point, 4 runs (164 atoms): 470 to 1,416 s each on 16 vCPUs (AMD EPYC, Intel Xeon)."]}